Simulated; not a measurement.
{"formula": "Ni15PtAl4", "space_group": "P4/mmm", "property": "orbital make-up of the electronic states", "method": {"name": "r²SCAN, with Löwdin's projections of the states", "program": "our DFT code", "known_error": "In our tests on 61 crystals, our DFT code and VASP agreed within 0.05 eV on a centre and 1 point on a share nine times in ten, but another choice of orbitals often changes a share by 10 to 60% of itself, and typically moves a centre by 0.1 eV, or by 0.3 for an early metal's d and 0.7 for a metal's p."}, "notes": ["Our DFT code projects the states on free atoms' orbitals, made orthogonal by Löwdin's method, and our own script averages over energy, so counts and shares are approximate.", "A shell's centre is the mean energy of the middle 80% of its filled states, over all its element's atoms, and its marks are the means around their 10% and 90% points. Its count includes its share of the bonds, so a formally empty shell has one too.", "Energies are from the Fermi level, and states are counted down to −12 eV, or −17 for Al 3p. A shell may have gaps between its marks, so its centre is a mean and needn't be a level. Weight in a distant band can pull a mark far out, and the centre too.", "Densities of states are of both spins, and are converged to about 5%, except beside narrow peaks and in dips. Those at the Fermi level are averaged over about 0.1 eV, so beside a steep edge they take in its tail.", "The rest of the states lies in shells that aren't named, such as most elements' outer s, or in no orbital, as between the atoms. Most metals' empty p shells aren't projected on, so their neighbours' counts and shares take in part of that weight.", "These states are calculated without spin–orbit coupling, which would split Pt 5d.", "The remaining notes are on the crystal's structure and ground state.", "r²SCAN can give a metal moments that are too large, or that the real one lacks, and can choose the wrong order."], "values": {"filled_shells": {"Ni 3d": {"electrons_per_atom": 8.8, "centre_eV": -2.11, "lower_mark_eV": -4.0, "upper_mark_eV": -0.8}, "Pt 5d": {"electrons_per_atom": 9.0, "centre_eV": -4.13, "lower_mark_eV": -5.9, "upper_mark_eV": -1.0}, "Al 3p": {"electrons_per_atom": 2.4, "centre_eV": -4.37, "lower_mark_eV": -7.4, "upper_mark_eV": -1.7}}, "states_at_the_fermi_level_per_eV_per_atom": 0.76, "mean_states_per_eV_per_atom_in_ranges_from_the_fermi_level": {"−1.5 to 0 eV": 1.75, "−0.3 to 0 eV": 0.71, "0 to 0.3 eV": 0.83, "0 to 1.5 eV": 0.48}, "shares_at_the_fermi_level_percent": {"Ni 3d": 82, "Pt 5d": 7, "Al 3p": 4, "the rest": 7}, "states_at_the_fermi_level_per_eV_per_atom_of_its_element": {"Ni 3d": 0.83, "Pt 5d": 1.1, "Al 3p": 0.14}}, "structure": {"cell": {"a": 3.551, "c": 17.694}, "sites": [["Ni", "1a", 0, 0, 0], ["Ni", "2e", 0, 0.5, 0.5], ["Ni", "2g", 0, 0, 0.2032], ["Ni", "2g", 0, 0, 0.401], ["Ni", "4i", 0, 0.5, 0.1041], ["Ni", "4i", 0, 0.5, 0.3024], ["Pt", "1c", 0.5, 0.5, 0], ["Al", "2h", 0.5, 0.5, 0.2045], ["Al", "2h", 0.5, 0.5, 0.4016]], "relaxed_in": "r²SCAN", "starting_structure": "a calculated one from the Alexandria database"}, "ground_state": {"method": "r²SCAN", "program": "our DFT code", "energy_above_hull_meV_per_atom": 31, "magnetic_order": "ferromagnetic"}, "notes_on_the_results": {"notes": ["Within 1.5 eV of the Fermi level the density of states, per eV and atom and averaged over about 0.1 eV, is highest (2.78) at −1.30 eV. Within 1.5 eV of the Fermi level it is lowest (0.30) at +0.95 eV."]}, "run_times": {"this_property": ["Our DFT code, r²SCAN single point with density of states (20 atoms, 300 k-points, 1,444-point k-mesh for the density of states, spin-polarised): 4.0 min on 16 vCPUs (Intel Xeon)."]}}